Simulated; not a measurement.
{"formula": "Y2MgMnO6", "space_group": "C2/m", "property": "magnetic ground state among collinear orders", "method": {"name": "r²SCAN+U (U = 1.7 eV on Mn)", "program": "dft", "known_error": "On oxides and halides with a U in our tests, it told rightly whether a magnet has a net moment or is an antiferromagnet in 158 of 184, missed measured ordered moments by 0.3 μB on average, and gave an order to 10 of 11 that really have none. Its competing phases and elements may have used any of our builds. Put on one zero, their energies agreed within 0.13 meV per atom in nine of ten, but about one magnetic run in fifty ended in another state."}, "notes": ["The moments are spins alone, and a site's is that within a sphere whose radius is about 0.4 of its atom's shortest bond.", "In our tests on oxides, the gap in r²SCAN with a U missed measured ones by 0.5 eV on average, and was about as often too wide as too narrow."], "caution": "Some of these results are doubtful; see the notes after them.", "structure": {"cell": {"a": 9.269, "b": 5.312, "c": 5.358, "beta": 124.35}, "sites": [["Y", "4i", 0.2486, 0, 0.7279], ["Mg", "2a", 0, 0, 0], ["Mn", "2d", 0, 0.5, 0.5], ["O", "4i", 0.2624, 0, 0.1562], ["O", "8j", 0.0608, 0.2553, 0.3206]], "relaxed_in": "r²SCAN+U (U = 1.7 eV on Mn)", "starting_structure": "a calculated one from the Alexandria database"}, "values": {"magnetic_order": "antiferromagnetic", "kind_of_order_is_decided_in_this_method": true, "net_moment_μB_per_formula_unit": 0.0, "site_moments_μB": {"Mn": [2.57, -2.57]}, "list_of_orders": [{"order": "the ground state's order (spins opposed in all of the Mn–Mn pairs at 5.31 Å, half at 5.34 Å, all at 5.36 Å and half at 5.41 Å)", "energy_meV_per_magnetic_atom": -2.5}, {"order": "spins opposed in all of the Mn–Mn pairs at 5.31 Å, half at 5.34 Å, none at 5.36 Å and half at 5.41 Å", "energy_meV_per_magnetic_atom": -2.0}, {"order": "spins opposed in none of the Mn–Mn pairs at 5.31 Å, none at 5.34 Å, all at 5.36 Å and all at 5.41 Å", "energy_meV_per_magnetic_atom": -0.6}, {"order": "parallel spins", "energy_meV_per_magnetic_atom": 0}]}, "ground_state": {"method": "r²SCAN+U", "program": "dft", "energy_above_hull_meV_per_atom": 49}, "notes_on_the_results": {"notes": ["By their coarse meshes of k-points, the list's energies can be several meV off.", "The crystal lies 49 meV per atom above another structure of this formula, one from Alexandria in space group P2_1/c.", "Spins are opposed in all of the Mn–Mn pairs at 5.31 Å and in half at 5.34 Å. The spins form alternating (1 1 −1) layers, 3.8 Å apart.", "This is the lowest state found from seven collinear starts. The list's distances and energies, per Mn, are from rougher runs with fewer k-points, on the structure relaxed from parallel spins. With the full k-points, and relaxed only where that promised a gain, this state lies 2.5 meV per Mn below parallel spins. Relaxing this order promised next to no gain, so its structure is the one to which the parallel start relaxed. The list leaves out further states, from +1.4 up."]}}